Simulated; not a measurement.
{"formula": "Cs2SiH4F2", "space_group": "C2/m", "property": "refractive index and optical absorption", "method": {"name": "r²SCAN by independent particles, moved to HSE06's gap, without excitons, local fields, phonons or spin–orbit coupling", "program": "dft", "known_error": "In our tests on 54 crystals with direct gaps over 1.2 eV, it missed the refractive index measured below the gap by 3% on average, while Abbe numbers were about a quarter too high, and absorption near the edge was often only half the measured."}, "notes": ["The onsets rest on HSE06's gap, which is too narrow in such halides, and leave out excitons, which lower a real edge and so take back part of that error. In our tests on five, that gap lay from 1.5 eV under the measured edge of absorption to 0.3 above it.", "Coordinates of k are in the reciprocal axes of the conventional cell.", "The remaining notes are on the crystal's structure and ground state.", "The gap in r²SCAN is typically 20 to 30% too narrow, by our tests."], "values": {"refractive_index_at_long_wavelengths": 1.65, "electronic_permittivity": 2.73, "refractive_index_at_589_nm": 1.68, "refractive_index_at_589_nm_by_polarisation": {"at 42° from c": 1.62, "at 39° from a": 1.7, "along b": 1.72}, "birefringence_at_long_wavelengths": 0.085, "birefringence_at_589_nm": 0.098, "abbe_number": 37, "onset_of_direct_absorption_at_1_per_μm_eV": 4.91, "onset_above_band_gap_eV": 0.46, "onset_of_direct_absorption_at_10_per_μm_eV": 5.65, "direct_absorption_at_589_nm_per_μm": 0, "efficiency_of_an_ideal_solar_cell_0.5_μm_thick_by_direct_absorption_percent": 0.0}, "structure": {"cell": {"a": 10.121, "b": 6.006, "c": 4.958, "beta": 92.89}, "sites": [["Cs", "4i", 0.3292, 0, 0.7232], ["Si", "2a", 0, 0, 0], ["H", "8j", 0.0595, 0.1863, 0.8172], ["F", "4i", 0.1498, 0, 0.2047]], "relaxed_in": "r²SCAN", "starting_structure": "a calculated one from the Alexandria database"}, "ground_state": {"method": "r²SCAN", "program": "dft", "energy_above_hull_meV_per_atom": 37, "magnetic_order": "none"}, "notes_on_the_results": {"notes": ["Every transition is moved up by 0.57 eV, which makes the least direct gap 4.49 eV, as in HSE06. The band gap in HSE06 is 4.45 eV, and without phonons nothing is absorbed between the two.", "The transition across r²SCAN's least direct gap, at a point near k = (0.6, 0, 0.06), is weak: its Kane energy 2|p|²/m is 0.08 eV, as a mean over polarisations. The first transition at that point whose mean Kane energy is 1 eV or more lies 0.89 eV higher.", "Direct absorption that is under 1 per μm, but can still matter in a thick piece, begins at the least direct gap of 4.49 eV.", "Some polarisation reaches 1 per μm at 4.77 eV, and at 5.75 eV all of them do, a spread of 0.98 eV. The first polarisation lies at 31° from a and the last at 43° from a, 74° apart.", "Up to 11 eV, the mean ε₂, smoothed by 0.1 eV, has peaks of 2.1 at 6.7 eV and 2.2 at 8.0 eV."]}, "run_times": {"this_property": ["HSE06 single point with band energies (9 atoms, 36 k-points, bands at 6 k-points): 5 s on 16 vCPUs (Intel Xeon).", "r²SCAN single point with independent-particle optics (9 atoms, 120 k-points, 60-point k-mesh for the optics, 52 bands, k·p interpolation between the k-points): 37 s on 4 vCPUs (Intel Xeon).", "r²SCAN single point with independent-particle optics (9 atoms, 120 k-points, 1 k-point for the optics, 18 empty bands): 16 s on 4 vCPUs (Intel Xeon).", "Together these used 4.9 vCPU-minutes."]}}